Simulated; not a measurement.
{"subject": "A step of wet etching: the Si–O bond of Si(OSiH₃)(CH₃)₂–OSiH₃, attacked in water by two HF, with 3 further water molecules", "context": "The cluster is a free molecule that stands for one site of a low-k organosilicate, with no lattice to hold it. The etchant is met in concentrated HF. Clusters and etchants are crossed systematically, so this needn't be a workable etch, and one step's rate isn't a film's etch rate.", "cluster_smiles": "C[Si:1](C)(O[SiH3])[O:2][SiH3]", "etchant_smiles": "[FH:3].F", "numbered_atoms": "1 is the centre, 2 leaves it, and 3 or an atom like it attacks. Protons on N, O, S and halogens are free to move, so the names are of the starting forms.", "total_charge": 0, "method": {"search": "A learned potential (OrbMol-v2), with a correction for the solvent that we fitted to DFT, searched at random for the complexes, intermediates and saddles, with protons passing directly or by way of the other molecules. It kept only paths on which the named etchant breaks the named bond, though a water may bind the centre too, and which leave the cluster's other bonds whole. So an attack by another of the molecules, on another bond or on a capping group may be faster. Most of that search ran on a quicker network that we taught to copy the potential, which then refined the lowest. All structures are closed shells, so no path by way of radicals, or of the solid's own electrons and holes, was searched.", "structures_and_vibrations": "B3LYP-D4 in PySCF, in a C-PCM continuum of water with SMD's radii (but at least 2 Å for metals), then converged the lowest candidates, followed each saddle downhill to both its ends by relaxations in short steps, and gave the vibrations, by differences of its forces. Its basis is def2-SVP on H to F, and def2-TZVP on heavier atoms without the main groups' f functions, with diffuse functions on N, chalcogens and halogens. Every structure, vibration and energy here is from DFT or beyond. ", "energies": "Final energies are single points by PySCF, in the def2-TZVPD basis with density fitting, in SMD's continuum of water at 25 °C, with SMD18's radii for Br and I and at least 2 Å for each metal. Elements past Kr have def2's scalar-relativistic core potentials, and there is no other relativity, no spin–orbit coupling and no counterpoise correction. The second continuum is C-PCM, with 1.2 times the van der Waals radii (1.32 Å for H, and at least 2.4 Å for metals) and no surface tensions. The values in a vacuum are on the same structures. There most ions with two or more negative charges don't bind their last electrons, which only the basis holds in. CCSD(T) is a composite estimate of its basis limit in a vacuum, with ωB97M-V's solvation energy added: Hartree–Fock in quadruple zeta, MP2's correlation extrapolated from triple and quadruple zeta (both by PySCF), and Psi4's DLPNO-CCSD(T) less its local MP2 in triple zeta, with its normal cut-offs, but for a tight one on pairs and looser ones on triples. The bases are jun-cc-pV(n+d)Z for H, B to F and Al to Cl, cc-pwCVnZ for the d block, and aug-cc-pwCVnZ less its highest diffuse shell for the heavier p block, with core potentials from Cu on. The d block's outer cores and the heavier p block's d shells are correlated, and other cores are frozen. On 14 small reactions of ours, the local approximation was 0.014 eV (0.6% of their mean size) from canonical CCSD(T) on average, and at most 0.04 eV (3%), and bound every complex a little too weakly.", "charges_and_bond_orders": "Charges, Wiberg's bond orders (both in intrinsic atomic orbitals) and frontier levels are ωB97M-V's in SMD. Atoms are numbered by their lines in that point's own structure, and angles are in degrees.", "free_energies": "A free energy adds to each method's energy the zero-point and thermal terms of a rigid rotor and harmonic oscillator, with Grimme's free-rotor entropy for soft modes, at 1 mol/L. Each state is the lowest arrangement that was found for it, with no symmetry number or entropy of conformers, so values are for one bond. Changes of conformer and of hydrogen bonds, the moves of protons away from an intermediate's centre or within the reactants' and products' complexes, and a metal's uptake of water are all taken to be fast.", "barriers_and_rates": "The barrier is the largest rise in free energy along the path, from the separate reactants, their complex, or any intermediate that is reached before that rise's top. B3LYP-D4, with estimated thermal terms, judges which minima off the path are so reached. But where such a minimum seemed deep enough to raise the barrier, and its way in lay within about 30 kJ/mol of that top, ωB97M-V at 25 °C settles it for all methods. Every method's barrier is along the path that is lowest by ωB97M-V, which needn't be its own lowest. Rates are Eyring's, with no tunnelling or recrossing. The continuum is that of pure water at 25 °C at every temperature, which is a rough stand-in for a hot or concentrated bath, and its own entropy is counted in the energy. Bringing molecules together costs a gas's entropy here, so a barrier from the separate reactants probably grows too fast with temperature, by roughly 15 kJ/mol in 100 K, and these rates give no reliable activation energy."}, "known_errors": "These calculations missed their check against measurements, in every method. On 31 measured rates of molecules in water, ωB97M-V's barriers are 13 kJ/mol (17%) off on average, which is over a hundredfold in rate. It orders 49 of 53 clearly different pairs of molecules' rates rightly, but its differences are about as far off as the measured ones are large. Against 19 etch rates of Si, Ge and their compounds, each taken as one site's barrier, it's 27 kJ/mol (30%) off, and orders only 16 of 21 clear pairs rightly, so it doesn't predict selectivities. Its 22 activation energies are 30 kJ/mol (51%) too low on average. No molecule tested an oxidation, fluoride's attack on Si, or any bond of Si or Ge but Si–O, and nothing tested HfO₂, ZrO₂, a low-k film or any III–V compound but AlN. For Si–O bonds, ωB97M-V's barriers are 13 kJ/mol (19%) too high on average for four methylsiloxanes with H₃O⁺ and OH⁻, but 30 (30%) too low against six etch rates of silica. In our own tests, three new searches in place of the one, with an earlier and less thorough way of following them up, moved 102 barriers by 4 kJ/mol (6%) on average, 13 of them by over 10, and by at most 26. Converging and vibrating the structures again in a triple-zeta basis on every atom moved 21 smaller cases' barriers by 1.2 kJ/mol (1.4%) on average, and by at most 4. The forces leave out the grid's response. Adding it, on a finer grid, moved 34 structures' free energies by 0.3 kJ/mol on average (0.4% of a typical barrier), and by at most 3.", "separate_reactants": {"about": "The zero of every level is the cluster alone at 1 mol/L, and the etchant together with its waters at 1 mol/L, each in the continuum. That leaves out the coming together of HF and HF from a dilute bath, whose free energy is +4 kJ/mol by ωB97M-V at 1 mol/L, from three waters round each.", "cluster": {"centre": "Si2", "centre's_charge": 1.73, "centre's_neighbours": [{"atoms": "Si2–O6", "group": "O(Si), which leaves", "length_ang": 1.654, "bond_order": 0.71, "charge": -1.01, "hydrogen_bonds_accepted": 0}, {"atoms": "Si2–C1", "group": "CH₃", "length_ang": 1.85, "bond_order": 0.82, "charge": -0.93, "angle_from_the_leaving_atom": 108}, {"atoms": "Si2–C3", "group": "CH₃", "length_ang": 1.85, "bond_order": 0.82, "charge": -0.93, "angle_from_the_leaving_atom": 110}, {"atoms": "Si2–O4", "group": "O(Si)", "length_ang": 1.654, "bond_order": 0.71, "charge": -1.01, "hydrogen_bonds_accepted": 0, "angle_from_the_leaving_atom": 107}], "highest_filled_eV": -10.277, "lowest_empty_eV": 0.916}, "etchant_with_its_waters": {"molecules": "2 HF + 3 H₂O", "highest_filled_eV": -11.835}}, "mechanism": "direct: no adduct of the new group was found to lie on the path", "lowest_path_found": [{"point": "the reactants' complex", "molecules": "Si₃C₂H₁₂O₂ + 2 HF + 3 H₂O", "free_energy_at_25_C_kJ_per_mol": {"ωB97M-V": 32.4, "PBE0-D3(BJ)": 28.5, "r²SCAN-D4": 28.1, "LC-ωPBE-D3(BJ)": 31.8, "ωB97M-V in C-PCM": 36.5}, "energy_without_thermal_terms_by_ωB97M-V_kJ_per_mol": -30.2, "centre": "Si2", "centre's_charge": 1.7, "centre's_neighbours": [{"atoms": "Si2–O6", "group": "O(Si), which leaves", "length_ang": 1.666, "bond_order": 0.7, "charge": -0.99, "hydrogen_bonds_accepted": 1}, {"atoms": "Si2–C1", "group": "CH₃", "length_ang": 1.851, "bond_order": 0.83, "charge": -0.93, "angle_from_the_leaving_atom": 109}, {"atoms": "Si2–C3", "group": "CH₃", "length_ang": 1.842, "bond_order": 0.84, "charge": -0.91, "angle_from_the_leaving_atom": 108}, {"atoms": "Si2–O4", "group": "O(Si)", "length_ang": 1.669, "bond_order": 0.69, "charge": -0.99, "hydrogen_bonds_accepted": 1, "angle_from_the_leaving_atom": 106}], "imaginary_modes_counted_as_real_per_cm": ["14i"]}, {"point": "saddle 1", "what": "Between the two ends of its descents, Si2–F8 forms, Si2–O6 breaks, H25 moves from F9 to O6, H27 moves from O12 to O10, H28 moves from O10 to F9, H30 moves from F8 to O11 and H31 moves from O11 to O12.", "unstable_mode_per_cm": "488i", "that_mode_mostly_changes": ["O12–H31", "O11–H31"], "free_energy_at_25_C_kJ_per_mol": {"ωB97M-V": 77.3, "PBE0-D3(BJ)": 82.9, "r²SCAN-D4": 70.9, "LC-ωPBE-D3(BJ)": 80.9, "ωB97M-V in C-PCM": 88.9}, "energy_without_thermal_terms_by_ωB97M-V_kJ_per_mol": 16.3, "centre": "Si2", "centre's_charge": 1.68, "centre's_neighbours": [{"atoms": "Si2–O6", "group": "O(Si), which leaves", "length_ang": 1.87, "bond_order": 0.43, "charge": -0.94, "hydrogen_bonds_accepted": 1}, {"atoms": "Si2–C1", "group": "CH₃", "length_ang": 1.873, "bond_order": 0.81, "charge": -0.9, "angle_from_the_leaving_atom": 94}, {"atoms": "Si2–C3", "group": "CH₃", "length_ang": 1.872, "bond_order": 0.81, "charge": -0.9, "angle_from_the_leaving_atom": 91}, {"atoms": "Si2–O4", "group": "O(Si)", "length_ang": 1.677, "bond_order": 0.69, "charge": -0.99, "hydrogen_bonds_accepted": 0, "angle_from_the_leaving_atom": 87}, {"atoms": "Si2–F8", "group": "F", "length_ang": 1.87, "bond_order": 0.36, "charge": -0.61, "hydrogen_bonds_accepted": 1, "angle_from_the_leaving_atom": 175}], "other_changing_bonds": [{"atoms": "O6–H25", "length_ang": 1.285, "bond_order": 0.34}, {"atoms": "F8–H30", "length_ang": 1.519, "bond_order": 0.15}, {"atoms": "F9–H25", "length_ang": 1.077, "bond_order": 0.47}, {"atoms": "O10–H27", "length_ang": 1.61, "bond_order": 0.15}, {"atoms": "O11–H31", "length_ang": 1.192, "bond_order": 0.43}, {"atoms": "O12–H31", "length_ang": 1.226, "bond_order": 0.4}]}, {"point": "the products' complex", "molecules": "Si₂C₂H₉OF + SiH₄O + HF + 3 H₂O", "free_energy_at_25_C_kJ_per_mol": {"ωB97M-V": 22.9, "PBE0-D3(BJ)": 23.9, "r²SCAN-D4": 21.5, "LC-ωPBE-D3(BJ)": 28.3, "ωB97M-V in C-PCM": 27.1}, "energy_without_thermal_terms_by_ωB97M-V_kJ_per_mol": -39.1, "centre": "Si2", "centre's_charge": 1.77, "centre's_neighbours": [{"atoms": "Si2–O6", "group": "OH(Si), which leaves", "length_ang": 4.612, "bond_order": 0, "charge": -0.9, "hydrogen_bonds_accepted": 1}, {"atoms": "Si2–C1", "group": "CH₃", "length_ang": 1.842, "bond_order": 0.84, "charge": -0.93}, {"atoms": "Si2–C3", "group": "CH₃", "length_ang": 1.839, "bond_order": 0.84, "charge": -0.93}, {"atoms": "Si2–O4", "group": "O(Si)", "length_ang": 1.647, "bond_order": 0.73, "charge": -1.0, "hydrogen_bonds_accepted": 1}, {"atoms": "Si2–F8", "group": "F", "length_ang": 1.648, "bond_order": 0.59, "charge": -0.57, "hydrogen_bonds_accepted": 1}]}], "barrier": {"at_25_C_kJ_per_mol": {"ωB97M-V": 77.3, "PBE0-D3(BJ)": 82.9, "r²SCAN-D4": 70.9, "LC-ωPBE-D3(BJ)": 80.9, "ωB97M-V in C-PCM": 88.9}, "range_over_the_methods_kJ_per_mol": 18.0, "that_range_as_percent_of_ωB97M-V's_barrier": 23, "by_ωB97M-V_it_runs": "from the separate reactants to saddle 1", "its_parts_by_ωB97M-V_kJ_per_mol": {"energy_in_a_vacuum": 58.9, "the_continuum": -42.5, "zero_point_energy": 1.1, "thermal_enthalpy": -2.0, "minus_T_times_entropy": 61.8}, "the_same_rise_by_the_structures'_B3LYP-D4_kJ_per_mol": 91.4}, "rates": [{"celsius": 25, "barrier_by_ωB97M-V_kJ_per_mol": 77.3, "log10_of_the_rate_per_second_with_1_mol_per_L_of_etchant_with_its_parts_together": {"ωB97M-V": -0.7, "PBE0-D3(BJ)": -1.7, "r²SCAN-D4": 0.4, "LC-ωPBE-D3(BJ)": -1.4, "ωB97M-V in C-PCM": -2.8}}, {"celsius": 80, "barrier_by_ωB97M-V_kJ_per_mol": 88.7, "log10_of_the_rate_per_second_with_1_mol_per_L_of_etchant_with_its_parts_together": {"ωB97M-V": -0.3, "PBE0-D3(BJ)": -1.1, "r²SCAN-D4": 0.7, "LC-ωPBE-D3(BJ)": -0.8, "ωB97M-V in C-PCM": -2.0}}], "another_path": {"mechanism": "associative: the centre takes a new group, and the bond breaks afterwards", "points": ["the reactants' complex", {"point": "saddle 2", "what": "Between the two ends of its descents, Si2–F9 forms, H25 moves from F9 to F8, H26 moves from O11 to O6, H30 moves from O12 to O11 and H31 moves from O10 to O12.", "unstable_mode_per_cm": "243i", "that_mode_mostly_changes": ["O6–H26", "O11–H26"], "free_energy_at_25_C_kJ_per_mol": {"ωB97M-V": 78.2, "PBE0-D3(BJ)": 85.0, "r²SCAN-D4": 76.2, "LC-ωPBE-D3(BJ)": 82.7, "ωB97M-V in C-PCM": 87.0}, "energy_without_thermal_terms_by_ωB97M-V_kJ_per_mol": 15.3, "centre": "Si2", "centre's_charge": 1.68, "centre's_neighbours": [{"atoms": "Si2–O6", "group": "O(Si), which leaves", "length_ang": 1.84, "bond_order": 0.46, "charge": -0.94, "hydrogen_bonds_accepted": 1}, {"atoms": "Si2–C1", "group": "CH₃", "length_ang": 1.869, "bond_order": 0.81, "charge": -0.9, "angle_from_the_leaving_atom": 95}, {"atoms": "Si2–C3", "group": "CH₃", "length_ang": 1.868, "bond_order": 0.82, "charge": -0.9, "angle_from_the_leaving_atom": 93}, {"atoms": "Si2–O4", "group": "O(Si)", "length_ang": 1.669, "bond_order": 0.7, "charge": -0.99, "hydrogen_bonds_accepted": 0, "angle_from_the_leaving_atom": 89}, {"atoms": "Si2–F9", "group": "F", "length_ang": 1.959, "bond_order": 0.31, "charge": -0.59, "hydrogen_bonds_accepted": 1, "angle_from_the_leaving_atom": 175}], "other_changing_bonds": [{"atoms": "O6–H26", "length_ang": 1.3, "bond_order": 0.33}, {"atoms": "F8–H25", "length_ang": 1.008, "bond_order": 0.56}, {"atoms": "F9–H25", "length_ang": 1.351, "bond_order": 0.24}, {"atoms": "O11–H26", "length_ang": 1.13, "bond_order": 0.5}, {"atoms": "O11–H30", "length_ang": 1.035, "bond_order": 0.64}, {"atoms": "O12–H30", "length_ang": 1.515, "bond_order": 0.2}]}, {"point": "intermediate 1", "what": "an adduct", "molecules": "Si₃C₂H₁₃O₂F + HF + 3 H₂O", "free_energy_at_25_C_kJ_per_mol": {"ωB97M-V": 62.9, "PBE0-D3(BJ)": 75.1, "r²SCAN-D4": 70.8, "LC-ωPBE-D3(BJ)": 71.2, "ωB97M-V in C-PCM": 66.5}, "energy_without_thermal_terms_by_ωB97M-V_kJ_per_mol": 0.1, "centre": "Si2", "centre's_charge": 1.7, "centre's_neighbours": [{"atoms": "Si2–O6", "group": "OH(Si), which leaves", "length_ang": 2.045, "bond_order": 0.3, "charge": -0.85, "hydrogen_bonds_accepted": 0}, {"atoms": "Si2–C1", "group": "CH₃", "length_ang": 1.862, "bond_order": 0.83, "charge": -0.9, "angle_from_the_leaving_atom": 90}, {"atoms": "Si2–C3", "group": "CH₃", "length_ang": 1.861, "bond_order": 0.83, "charge": -0.9, "angle_from_the_leaving_atom": 88}, {"atoms": "Si2–O4", "group": "O(Si)", "length_ang": 1.663, "bond_order": 0.7, "charge": -0.99, "hydrogen_bonds_accepted": 0, "angle_from_the_leaving_atom": 82}, {"atoms": "Si2–F9", "group": "F", "length_ang": 1.795, "bond_order": 0.42, "charge": -0.57, "hydrogen_bonds_accepted": 1, "angle_from_the_leaving_atom": 173}]}, {"point": "saddle 3", "what": "Between the two ends of its descents, Si2–O6 breaks.", "unstable_mode_per_cm": "75i", "that_mode_mostly_changes": ["Si2–O6"], "free_energy_at_25_C_kJ_per_mol": {"ωB97M-V": 62.4, "PBE0-D3(BJ)": 75.7, "r²SCAN-D4": 72.2, "LC-ωPBE-D3(BJ)": 72.9, "ωB97M-V in C-PCM": 66.3}, "energy_without_thermal_terms_by_ωB97M-V_kJ_per_mol": 0.6, "note": "By ωB97M-V, with the thermal terms, it lies under a neighbouring minimum, and so is no barrier from that side.", "centre": "Si2", "centre's_charge": 1.72, "centre's_neighbours": [{"atoms": "Si2–O6", "group": "OH(Si), which leaves", "length_ang": 2.308, "bond_order": 0.18, "charge": -0.88, "hydrogen_bonds_accepted": 0}, {"atoms": "Si2–C1", "group": "CH₃", "length_ang": 1.854, "bond_order": 0.84, "charge": -0.9, "angle_from_the_leaving_atom": 86}, {"atoms": "Si2–C3", "group": "CH₃", "length_ang": 1.856, "bond_order": 0.83, "charge": -0.91, "angle_from_the_leaving_atom": 84}, {"atoms": "Si2–O4", "group": "O(Si)", "length_ang": 1.649, "bond_order": 0.72, "charge": -1.0, "hydrogen_bonds_accepted": 0, "angle_from_the_leaving_atom": 80}, {"atoms": "Si2–F9", "group": "F", "length_ang": 1.739, "bond_order": 0.47, "charge": -0.57, "hydrogen_bonds_accepted": 1, "angle_from_the_leaving_atom": 175}]}, "the products' complex"], "barrier_at_25_C_kJ_per_mol": {"ωB97M-V": 78.2, "PBE0-D3(BJ)": 85.0, "r²SCAN-D4": 76.2, "LC-ωPBE-D3(BJ)": 82.7, "ωB97M-V in C-PCM": 87.0}}, "net_reaction": {"about": "That bond's reaction with the neutral reagent, between separate molecules in the continuum with no explicit water, each at 1 mol/L but for water, which is pure. Against eight measured equilibria, ωB97M-V's net reactions are 28 kJ/mol (109%) too favourable for the four in which HF replaces a borate's OH, and 6 (47%) off on average for the rest. Against the NBS tables (Wagman et al., J. Phys. Chem. Ref. Data 11, Suppl. 2, 1982), ωB97M-V in SMD hydrates a lone HF 14 kJ/mol (43%) too weakly, and a water 4 kJ/mol (16%) too strongly, which by itself makes the side with HF too high.", "smiles": "C[Si](C)(O[SiH3])O[SiH3] + F >> C[Si](C)(F)O[SiH3] + O[SiH3]", "free_energy_at_25_C_kJ_per_mol": {"ωB97M-V": -33.5, "PBE0-D3(BJ)": -30.7, "r²SCAN-D4": -35.9, "LC-ωPBE-D3(BJ)": -29.4, "CCSD(T)": -31.5, "ωB97M-V in C-PCM": -30.3}, "energy_without_thermal_terms_by_ωB97M-V_kJ_per_mol": -27.9}, "other_saddles_or_held_points": {"about": "These are the structures' own B3LYP-D4 energies, with no thermal terms, above the reactants' complex. None is on the paths above.", "list": [{"between": ["the reactants' complex", "an adduct"], "is_a_saddle": true, "energy_kJ_per_mol": 63.3, "changing_bonds_ang": ["Si–F 1.89", "F–H 1.51", "O–H 1.21", "O–H 1.21"]}, {"between": ["the products' complex", "an adduct"], "is_a_saddle": true, "energy_kJ_per_mol": 63.8, "changing_bonds_ang": ["Si–O 1.87", "O–H 1.30", "F–H 1.07", "O–H 1.61", "O–H 1.18", "O–H 1.24"]}]}, "starts_in_the_search": 9457, "series": ["Si–OSiH₃, with OSiH₃ or CH₃ on the centre, in which what changes is the number of CH₃ groups on the centre", "Si(OSiH₃)(CH₃)₂–OSiH₃ with each etchant"], "structures_ang": {"the separate cluster": ["C -1.572 1.628 0.412", "Si -0.654 0.031 0.231", "C -1.641 -1.465 0.690", "O -0.152 -0.156 -1.334", "Si 0.835 0.438 -2.504", "O 0.704 0.120 1.170", "Si 2.152 -0.590 1.481", "H -1.893 1.777 1.455", "H -0.937 2.481 0.121", "H -2.470 1.632 -0.228", "H -1.970 -1.404 1.740", "H -1.042 -2.383 0.568", "H -2.537 -1.551 0.054", "H 1.869 1.322 -1.912", "H 0.035 1.211 -3.486", "H 1.493 -0.697 -3.194", "H 2.874 -0.858 0.212", "H 1.954 -1.871 2.204", "H 2.950 0.334 2.321"], "the reactants' complex": ["C 1.761 -2.642 0.080", "Si 0.593 -1.206 0.055", "C -1.187 -1.642 -0.129", "O 0.778 -0.329 1.462", "Si 1.883 -0.234 2.699", "O 1.007 -0.178 -1.189", "Si 2.419 0.356 -1.881", "F -0.516 3.302 -0.438", "F -3.366 1.074 1.301", "O -3.534 0.912 -1.431", "O -1.096 1.755 1.685", "O -1.018 1.596 -2.019", "H 2.808 -2.314 0.185", "H 1.677 -3.220 -0.855", "H 1.527 -3.316 0.921", "H -1.361 -2.153 -1.090", "H -1.498 -2.316 0.685", "H -1.818 -0.742 -0.095", "H 1.454 0.874 3.580", "H 3.232 0.040 2.151", "H 1.903 -1.509 3.453", "H 3.026 -0.732 -2.683", "H 2.074 1.500 -2.752", "H 3.367 0.781 -0.824", "H -1.947 1.278 -1.828", "H -3.767 0.006 -1.685", "H -0.413 0.857 -1.792", "H -3.552 0.915 -0.450", "H -0.472 0.999 1.612", "H -2.384 1.351 1.469", "H -0.740 2.560 -1.160", "H -0.841 2.376 0.961"], "saddle 1": ["C -0.224 -1.700 0.187", "Si 0.681 -0.098 -0.164", "C -0.096 1.597 0.003", "O 2.303 -0.176 -0.585", "Si 3.750 -0.175 0.183", "O 0.293 -0.144 -1.992", "Si 1.409 -0.100 -3.213", "F 1.225 -0.070 1.625", "F -2.031 -0.149 -2.411", "O -3.377 -0.404 -0.073", "O -0.679 0.060 3.285", "O -2.670 0.812 2.138", "H 0.525 -2.484 0.390", "H -0.852 -2.039 -0.648", "H -0.852 -1.615 1.086", "H -0.119 1.976 1.034", "H 0.477 2.308 -0.616", "H -1.124 1.589 -0.390", "H 3.905 -1.352 1.074", "H 4.795 -0.240 -0.868", "H 3.956 1.064 0.975", "H 2.274 -1.303 -3.239", "H 2.250 1.119 -3.169", "H 0.625 -0.073 -4.477", "H -0.966 -0.147 -2.248", "H -4.285 -0.136 -0.284", "H -2.883 0.335 1.270", "H -2.871 -0.282 -0.911", "H -0.455 0.720 3.963", "H 0.107 0.015 2.648", "H -1.656 0.418 2.704", "H -3.435 0.674 2.721"], "the products' complex": ["C 0.538 -3.144 -2.258", "Si 0.676 -1.549 -1.348", "C 1.633 -0.205 -2.161", "O -0.804 -0.978 -0.905", "Si -2.255 -1.482 -0.276", "O -0.997 1.109 2.030", "Si -2.297 1.174 3.048", "F 1.430 -1.885 0.079", "F 2.882 1.759 1.336", "O 1.471 3.230 -0.494", "O 1.433 0.033 2.150", "O -0.935 1.934 -0.461", "H -0.016 -3.891 -1.667", "H 1.539 -3.549 -2.482", "H 0.006 -2.993 -3.211", "H 1.137 0.104 -3.096", "H 1.712 0.674 -1.503", "H 2.649 -0.552 -2.407", "H -3.172 -0.324 -0.304", "H -2.797 -2.585 -1.105", "H -2.064 -1.953 1.115", "H -2.666 2.580 3.354", "H -3.478 0.494 2.459", "H -1.888 0.481 4.290", "H 2.033 2.726 0.134", "H 2.258 1.006 1.684", "H 1.931 3.169 -1.345", "H -0.058 2.389 -0.539", "H 0.501 0.389 2.145", "H 1.437 -0.709 1.516", "H -0.811 1.061 -0.873", "H -1.029 1.487 1.097"], "saddle 2": ["C -1.611 -0.474 -0.128", "Si 0.176 -0.564 0.413", "C 1.593 0.093 -0.610", "O 0.540 -1.455 1.777", "Si 0.813 -3.017 2.193", "O 0.110 0.948 1.460", "Si 0.398 1.011 3.094", "F -0.013 -2.195 -2.887", "F 0.280 -2.268 -0.548", "O -0.143 0.511 -3.589", "O -0.409 2.976 0.228", "O -1.345 2.416 -2.075", "H -1.712 -0.637 -1.211", "H -2.175 -1.276 0.377", "H -2.080 0.486 0.127", "H 1.861 -0.538 -1.467", "H 2.477 0.189 0.042", "H 1.356 1.104 -0.978", "H -0.356 -3.880 1.893", "H 2.014 -3.567 1.518", "H 1.047 -3.033 3.658", "H 1.773 0.581 3.436", "H 0.247 2.441 3.466", "H -0.587 0.219 3.866", "H 0.113 -2.245 -1.888", "H -0.159 2.040 0.809", "H -0.129 -0.434 -3.332", "H -0.533 0.523 -4.476", "H 0.409 3.487 0.099", "H -0.767 2.728 -0.710", "H -0.915 1.673 -2.576", "H -2.275 2.158 -1.981"], "intermediate 1": ["C -1.547 -0.692 -0.336", "Si 0.260 -0.715 0.112", "C 1.489 0.533 -0.517", "O 0.749 -1.725 1.340", "Si 1.310 -3.254 1.547", "O -0.123 0.549 1.673", "Si 0.241 0.223 3.275", "F 0.279 -1.496 -3.477", "F 0.653 -1.963 -1.118", "O -0.159 1.324 -3.521", "O -1.142 2.777 0.919", "O -1.797 2.589 -1.699", "H -1.685 -0.788 -1.423", "H -2.035 -1.559 0.140", "H -2.062 0.215 0.006", "H 1.032 1.532 -0.582", "H 1.890 0.266 -1.505", "H 2.329 0.602 0.193", "H 0.338 -4.253 1.038", "H 2.610 -3.445 0.859", "H 1.497 -3.455 3.004", "H 1.688 -0.017 3.449", "H -0.146 1.446 4.021", "H -0.549 -0.922 3.773", "H 0.436 -1.718 -2.540", "H -0.517 1.456 1.407", "H -0.041 0.355 -3.491", "H 0.738 1.679 -3.415", "H -0.515 3.513 0.997", "H -1.349 2.706 -0.052", "H -2.663 2.158 -1.768", "H -1.210 2.079 -2.310"], "saddle 3": ["C -1.613 -0.722 -0.416", "Si 0.191 -0.845 -0.007", "C 1.418 0.474 -0.451", "O 0.601 -1.822 1.257", "Si 1.323 -3.257 1.600", "O -0.290 0.549 1.769", "Si 0.319 0.285 3.289", "F 0.237 -1.461 -3.630", "F 0.596 -2.003 -1.240", "O -0.046 1.402 -3.485", "O -1.123 2.877 0.901", "O -1.826 2.554 -1.712", "H -1.748 -0.701 -1.509", "H -2.127 -1.619 -0.033", "H -2.096 0.163 0.015", "H 0.928 1.455 -0.525", "H 1.910 0.255 -1.410", "H 2.190 0.543 0.330", "H 0.510 -4.386 1.087", "H 2.677 -3.318 0.996", "H 1.434 -3.358 3.073", "H 1.781 0.048 3.247", "H 0.054 1.501 4.101", "H -0.356 -0.874 3.914", "H 0.387 -1.722 -2.713", "H -0.590 1.467 1.484", "H 0.001 0.429 -3.537", "H 0.849 1.671 -3.228", "H -0.433 3.557 0.930", "H -1.338 2.763 -0.062", "H -2.626 2.007 -1.722", "H -1.194 2.088 -2.312"]}, "run_times": ["search by a learned potential (OrbMol-v2) plus a model of solvation (32 atoms): 810 s on 32 vCPUs (AMD EPYC).", "convergence of saddles, with the descents to their ends, by B3LYP-D4 in C-PCM water, in PySCF, 6 runs (32 atoms): 635 to 2,107 s each on 16 vCPUs (AMD EPYC).", "relaxation of the lowest candidates by B3LYP-D4 in C-PCM water, in PySCF, 4 runs (32 atoms): 116 to 1,006 s each on 16 vCPUs (AMD EPYC).", "vibrations by B3LYP-D4 in C-PCM water, in PySCF, 6 runs (32 atoms): 692 to 1,036 s each on 32 vCPUs (AMD EPYC).", "def2-TZVPD single points in PySCF, in four functionals in SMD water, and in ωB97M-V also in C-PCM and a vacuum, 10 runs (32 atoms): 538 to 896 s each on 8 vCPUs (AMD EPYC, Intel Xeon).", "search by a learned potential (OrbMol-v2) plus a model of solvation, 3 runs (13 to 19 atoms): 131 to 258 s each on 16 vCPUs (AMD EPYC).", "relaxation of the lowest candidates by B3LYP-D4 in C-PCM water, in PySCF (19 atoms): 190 s on 8 vCPUs (Intel Xeon).", "vibrations by B3LYP-D4 in C-PCM water, in PySCF, 2 runs (15 to 19 atoms): 158 to 232 s each on 16 vCPUs (AMD EPYC, Intel Xeon).", "relaxation of the lowest candidates by B3LYP-D4 in C-PCM water, in PySCF, 4 runs (2 to 15 atoms): 12 to 198 s each on 4 vCPUs (AMD EPYC).", "vibrations by B3LYP-D4 in C-PCM water, in PySCF, 3 runs (2 to 13 atoms): 7 to 175 s each on 4 vCPUs (AMD EPYC).", "search by a learned potential (OrbMol-v2) plus a model of solvation, 2 runs (2 to 6 atoms): 11 to 18 s each on 4 vCPUs (AMD EPYC).", "def2-TZVPD single points in PySCF, in four functionals in SMD water, and in ωB97M-V also in C-PCM and a vacuum, 5 runs (2 to 19 atoms): 11 to 334 s each on 4 vCPUs (AMD EPYC)."]}